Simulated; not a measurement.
{"formula": "Zn2In3Ga4", "space_group": "P-1", "property": "Bader charges", "method": {"name": "r²SCAN, with Bader's analysis of the density", "program": "our DFT code", "known_error": "In our tests on over 100 crystals, our DFT code's and VASP's mean charges of an element differed by 0.01 e in the median, and by about 0.3 e at most, in perchlorates, where our DFT code's match a calculation with all the electrons."}, "notes": ["Sites are numbered by element in the order of the structure's list, and are given only where an element's atoms differ by 0.05 e or more.", "A Bader charge is not an oxidation state: in a salt it's usually smaller, and in an alloy it also counts how the atoms share the space.", "Our own script averages the atoms' charges, and gives any maximum of the density on a bond between two like atoms of a non-metal or metalloid to those atoms.", "Electrons between the atoms, as in an electride, count as an atom's unless the density has a maximum there.", "The remaining notes are on the crystal's structure and ground state.", "The crystal's structure is within 0.1 Å of space group C2/m."], "caution": "The crystal's structure or ground state is in some doubt; see the notes after the results.", "structure": {"cell": {"a": 4.228, "b": 6.364, "c": 8.068, "alpha": 108.36, "beta": 90.18, "gamma": 109.38}, "sites": [["Zn", "2i", 0.3422, 0.6857, 0.2372], ["In", "1a", 0, 0, 0], ["In", "2i", 0.3614, 0.7222, 0.6012], ["Ga", "2i", 0.038, 0.0753, 0.6685], ["Ga", "2i", 0.2798, 0.5581, 0.8954]], "relaxed_in": "r²SCAN", "starting_structure": "a calculated one from the Alexandria database"}, "values": {"mean_charges_e": {"Zn": -0.09, "In": 0.25, "Ga": -0.14}, "charges_of_unlike_sites_e": {"In1": 0.29, "In2": 0.23, "Ga1": -0.18, "Ga2": -0.1}, "mean_basin_volumes_Å3": {"Zn": 17.4, "In": 26.1, "Ga": 20.0}}, "ground_state": {"method": "r²SCAN", "program": "our DFT code", "energy_above_hull_meV_per_atom": 85, "magnetic_order": "none"}, "notes_on_the_results": {"notes": ["The remaining notes are on the crystal's structure and ground state.", "The crystal's relaxation moved far from the starting structure."]}, "run_times": {"this_property": ["Our DFT code, r²SCAN single point with Bader charges (9 atoms, 480 k-points): 41 s on 16 vCPUs (Intel Xeon)."]}}